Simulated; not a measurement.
{"property": "formation energy and charge levels of a defect in a 2D semiconductor or insulator", "host": "monolayer PtS₂ (1T)", "formula": "PtS2", "defect": "an adatom of F", "symbol": "F_ad", "series": ["Adatoms on monolayer PtS₂, with what is put in changing", "Monolayers with F as an adatom, with the host changing"], "method": "Plane-wave PAW DFT in our DFT code, on a free-standing monolayer that repeats only in its plane, with no symmetry and no vibrations. r²SCAN+rVV10 made 83 rough relaxations in a cell of 36 sites at one k-point, from different sites, remade bonds, random moves and net spins, and from the lowest neutral shapes among 120 relaxations in the learned potential PET-MAD and in another. r²SCAN+rVV10 relaxed the lowest few at each charge in the main cell of 75 sites at Γ, and HSE06, which has no dispersion here, relaxed the lowest few of those, and each charge's shape at the next. r²SCAN+rVV10 also tried HSE06's lowest. rev-vdW-DF2 relaxed only r²SCAN+rVV10's lowest, or failing that HSE06's. Each of these three functionals has its own lattice, which is held. Forces were brought under 0.025 eV/Å. The charges from −2 to +2 were tried. The screened hybrid is a single point on HSE06's structure. It is r²SCAN with a share of exact exchange that follows the sheet's calculated screening, from 7% at short range to 100% at long range. Spin–orbit coupling is only in the values that name it, which are single points with any moment along the normal. Each listed charge's lowest state in the main cell was tested by our DFT code's search for lower electronic states. A charged cell is corrected to a lone defect by our own form of the dielectric-slab correction (after Komsa and others, Phys. Rev. X 4, 031044), with r²SCAN+rVV10's static polarisabilities and the far atoms' potentials. The large cell has 192 sites.", "lab_check_and_known_error": "This kind missed its lab check for levels, sites and ionisation energies, and passed it for the type of doping. The levels were measured by tunnelling in Mo and W dichalcogenides on substrates, while these sheets are free, and are themselves uncertain by 0.1 to 0.35 eV. With spin–orbit shifts added, HSE06's one-electron levels missed 21 measured depths by 0.30 eV on average (14% of the gap, against a mark of 10%), mostly by being shallower, and ordered 87% of clearly different pairs rightly. Its charge transition levels missed 12 by 0.29 eV (15%), the screened hybrid's by 0.27 (14%), and both ordered only 55% rightly. HSE06 had the measured type of doping in 24 of 26 cases, and the site, shape or spin in 10 of 14, some of them measured on thicker crystals, and two hosts' ionisation energies missed by 3% on average. Before doubtful measurements were set aside those were 25 of 29, 10 of 15 and, for three hosts, 6%. No formation energy was checked against a measurement. In r²SCAN+rVV10, and mostly in Mo and W dichalcogenides, a cell about twice as large moved formation energies and levels by 0.02 eV on average (under 1% of the mean energy or gap), though a shallow carrier's can move by 0.2. In that functional VASP repeated 49 formation energies to 0.02 eV on average (0.7% of their mean size), and 99 levels to under 0.01 eV (0.3% of the gap). In 59 cases from across this kind, a search with three times the starts found an HSE06 state that was over 0.1 eV lower (4% of a typical gap) at 10 of 195 charges, by up to 0.85 eV, though at none in a Mo or W dichalcogenide.", "definitions": "A defect counts as named while its guests stay near their sites and no other atom leaves its own by most of a bond. Other defects of the same atoms, such as swaps, weren't searched in full. Charge transition levels are thermodynamic, between the lowest shapes and spins found at each charge, and include the weakly screened energy of charging a sheet in vacuum. Of the band gaps, only the screened hybrid's and G₀W₀'s have that energy too, so a level just beyond another method's edge (a negative depth) can be inside a free sheet's gap. The screened hybrid's depths can be a few tenths of an eV too large, as its gap is mostly wider than G₀W₀'s and lacks spin–orbit coupling. A substrate or a dielectric would narrow the gap, and make donors and acceptors shallower. A carrier spreads over the cell if its mean weight on the outer half of the atoms is over 60% of that on all. A charge that is only such a carrier isn't counted, and a method that doesn't hold a charge has no value for its levels. A defect that is positive at mid-gap acts as a donor, and one that is negative as an acceptor, while a neutral one may still be a deep trap. There two charges are given where a level lies within 0.1 eV, and a neutral defect's spread carrier counts as given up. The screening length is 2π times the in-plane polarisability. One-electron levels are Kohn–Sham eigenvalues above that method's valence band, aligned by the far atoms with no charge correction. They're among the ten bands on either side of the last filled one, less those that spread over the cell. Without spin or spin–orbit coupling each holds two electrons. HSE06's solid reservoirs have r²SCAN+rVV10's cells, which are scaled to its own minimum unless they hold layers, chains or molecules. In a limit that is rich in one of the host's elements, the monolayer sets the other's, and no further compound is considered. A method in which the monolayer is unstable against its elements has no such limits. Heights count from the bent sheet, and nearest atoms are in Å from the defect's middle, with z along the normal. Moments are Hirshfeld's. A small v is a vacancy.", "notes": ["HSE06 suits metals poorly, so its formation energies that rest on metallic Pt are less sure, though the levels don't rest on that. In HSE06, r²SCAN+rVV10 and rev-vdW-DF2 that metal has a cohesion of about 4.9, 6.1 and 5.9 eV an atom.", "F_ad(-1) is counted, in r²SCAN+rVV10 and the runs that start from it, with another shape. There: One F lies 1.29 Å beyond the sheet's outer plane of atoms, in line with a site of S on the sheet's far side along the normal, with 3 S at 2.41 Å. No covalent bond's length joins the F to the sheet.", "At the charge +2, r²SCAN+rVV10 didn't hold a further hole at the defect.", "At the charge -2, r²SCAN+rVV10 didn't hold a further electron at the defect."], "host_values": {"lattice_constants_Å": {"HSE06": [3.525], "r²SCAN+rVV10": [3.524], "rev-vdW-DF2": [3.551]}, "bonds_in_HSE06_Å": {"Pt–S": [2.38]}, "band_gap_eV": {"HSE06": 2.69, "screened hybrid": 3.16, "r²SCAN+rVV10": 2.06, "rev-vdW-DF2": 1.76, "r²SCAN+rVV10 with spin–orbit coupling": 2.02, "G₀W₀ from r²SCAN, on HSE06's structure": 3.03}, "valence_band_from_the_vacuum_eV": {"HSE06": -7.02, "screened hybrid": -7.26, "r²SCAN+rVV10": -6.68, "rev-vdW-DF2": -6.56, "r²SCAN+rVV10 with spin–orbit coupling": -6.6}, "static_screening_length_in_r²SCAN+rVV10_Å": 37.1, "carriers_trapped_by_the_perfect_sheet": {"about": "In the same cells and methods, the sheet with no defect was searched for a pair of holes or of electrons that traps itself, from joined atoms and broken bonds, and in HSE06 for a single carrier, from a few distortions. A positive depth means that they are lower trapped than in the band, and a negative one that the state is metastable. No barrier to trapping was calculated, and none of this was checked against a measurement.", "states": [{"carriers": "an electron", "structure_in_HSE06": "No bond is made or broken. The largest moment is 0.37 μB, on Pt.", "transition": "(0/-1)", "below_the_conduction_band_eV": {"HSE06": -0.29, "screened hybrid": 0.0}}, {"carriers": "a hole", "structure_in_HSE06": "No bond is made or broken. The largest moment is 0.27 μB, on S.", "transition": "(+1/0)", "above_the_valence_band_eV": {"HSE06": -0.38}}]}, "formation_energy_eV_per_formula_unit": {"HSE06": -1.43, "r²SCAN+rVV10": -1.1, "rev-vdW-DF2": -0.99}}, "formation_energy_when_neutral_eV": {"from F₂ gas": {"HSE06": -0.73, "r²SCAN+rVV10": -0.94, "rev-vdW-DF2": -0.94, "r²SCAN+rVV10 in the large cell": -0.92}}, "energy_released_as_the_free_neutral_atom_joins_the_sheet_eV": {"HSE06": 1.5, "r²SCAN+rVV10": 1.8, "rev-vdW-DF2": 2.12, "r²SCAN+rVV10 in the large cell": 1.78}, "charge_with_the_Fermi_level_at_mid_gap": {"HSE06": "+1 or 0", "screened hybrid": "0", "r²SCAN+rVV10": "0", "rev-vdW-DF2": "0"}, "charges_stable_within_the_gap": {"HSE06": [1, 0, -1], "screened hybrid": [1, 0, -1]}, "charge_transition_levels": [{"transition": "(+1/0)", "from_the_vacuum_eV": {"HSE06": -5.72, "screened hybrid": -5.81, "r²SCAN+rVV10": -5.8, "rev-vdW-DF2": -5.84, "r²SCAN+rVV10 with spin–orbit coupling": -5.8, "r²SCAN+rVV10 in the large cell": -5.81}, "above_the_valence_band_eV": {"HSE06": 1.29, "screened hybrid": 1.46, "r²SCAN+rVV10": 0.88, "rev-vdW-DF2": 0.72, "r²SCAN+rVV10 with spin–orbit coupling": 0.8, "r²SCAN+rVV10 in the large cell": 0.87}, "below_the_conduction_band_eV": {"HSE06": 1.39, "screened hybrid": 1.7, "r²SCAN+rVV10": 1.19, "rev-vdW-DF2": 1.04, "r²SCAN+rVV10 with spin–orbit coupling": 1.21, "r²SCAN+rVV10 in the large cell": 1.19}}, {"transition": "(0/-1)", "caution": "Some of these results are doubtful; see the notes after them.", "from_the_vacuum_eV": {"HSE06": -5.01, "screened hybrid": -5.09, "r²SCAN+rVV10": -5.15, "rev-vdW-DF2": -5.31, "r²SCAN+rVV10 with spin–orbit coupling": -5.16, "r²SCAN+rVV10 in the large cell": -5.18}, "above_the_valence_band_eV": {"HSE06": 2.01, "screened hybrid": 2.18, "r²SCAN+rVV10": 1.53, "rev-vdW-DF2": 1.26, "r²SCAN+rVV10 with spin–orbit coupling": 1.44, "r²SCAN+rVV10 in the large cell": 1.5}, "below_the_conduction_band_eV": {"HSE06": 0.68, "screened hybrid": 0.98, "r²SCAN+rVV10": 0.54, "rev-vdW-DF2": 0.5, "r²SCAN+rVV10 with spin–orbit coupling": 0.57, "r²SCAN+rVV10 in the large cell": 0.56}, "notes_on_the_results": {"caution": ["At the charge -1, r²SCAN+rVV10 has another shape or spin than HSE06, and rev-vdW-DF2 starts from that."]}}], "agreement_of_the_methods": "HSE06, r²SCAN+rVV10 and rev-vdW-DF2 agree on the sign of the formation energy from the elements, and span 0.21 eV, or 22% of the largest. HSE06, screened hybrid, r²SCAN+rVV10 and rev-vdW-DF2 agree on its charge at mid-gap, though a level lies close to there. From the vacuum, the 4 functionals' (+1/0) levels span 0.12 eV, or 4% of HSE06's gap. From the vacuum, the 4 functionals' (0/-1) levels span 0.30 eV, or 11% of HSE06's gap.", "states": [{"charge": 1, "method": "HSE06", "net_spin_μB": 0, "structure": "One F lies 1.41 Å beyond the sheet's outer plane of atoms, in line with a site of S along the normal, with 1 S at 1.58 Å.", "Bader_charges_e": ["F -0.67"], "one_electron_levels_in_the_gap_eV": {"HSE06": ["2.39: empty, 56% on S, 41% on Pt", "2.65: empty, 59% on S, 39% on Pt"], "r²SCAN+rVV10 with spin–orbit coupling": ["1.65 (×2): empty", "1.93 (×6): empty"]}, "charge_correction_eV": 0.8, "nearest_atoms": ["F 0.00 0.00 2.64", "S 0.00 0.00 1.06", "Pt 1.79 1.04 0.03", "Pt -0.01 -2.07 0.03", "Pt -1.80 1.04 0.03"]}, {"charge": 0, "method": "HSE06", "net_spin_μB": 1, "structure": "One F lies 1.44 Å beyond the sheet's outer plane of atoms, leaning from its nearest atom, with 1 S at 1.65 Å.", "largest_moments_μB": ["S 0.34", "Pt 0.30", "S 0.13", "F 0.07"], "Bader_charges_e": ["F -0.66"], "one_electron_levels_in_the_gap_eV": {"HSE06": ["0.68: up, filled, 63% on S, 32% on Pt, 5% on F", "2.08: down, empty, 58% on S, 35% on Pt, 7% on F"], "r²SCAN+rVV10 with spin–orbit coupling": ["0.58: filled", "1.33: empty"]}, "nearest_atoms": ["F 0.00 0.00 2.75", "S 0.86 0.50 1.43", "S -0.80 -2.53 1.30", "S -2.59 0.57 1.29", "Pt 0.97 -1.47 0.12", "Pt -0.78 1.57 0.12"]}, {"charge": -1, "method": "HSE06", "net_spin_μB": 0, "structure": "One F lies 1.35 Å beyond the sheet's outer plane of atoms, leaning from its nearest atom, with 1 S at 1.82 Å.", "Bader_charges_e": ["F -0.65"], "one_electron_levels_in_the_gap_eV": {"HSE06": ["1.08: filled, 66% on S, 25% on Pt, 9% on F"], "r²SCAN+rVV10 with spin–orbit coupling": ["0.06 (×2): filled", "0.17 (×2): filled", "0.30 (×4): filled"]}, "charge_correction_eV": 0.87, "nearest_atoms": ["F 0.00 0.00 2.64", "S 1.15 0.66 1.40", "S -2.37 0.69 1.29", "S -0.59 -2.40 1.29", "Pt 1.18 -1.35 0.10", "Pt -0.57 1.70 0.10"], "next_states_found": [{"higher_by_eV": {"HSE06": 0.05}, "net_spin_μB": 0, "structure": "One F lies 1.27 Å beyond the sheet's outer plane of atoms, in line with a site of S on the sheet's far side along the normal, with 3 S at 2.40 (×2) and 2.42 Å. No covalent bond's length joins the F to the sheet."}]}], "lowest_neutral_shapes_of_the_search": [{"method": "r²SCAN+rVV10, roughly, in the small cell", "above_the_lowest_eV": 0.0, "net_spin_μB": 1, "structure": "One F lies 1.45 Å beyond the sheet's outer plane of atoms, leaning from its nearest atom, with 1 S at 1.70 Å."}, {"method": "r²SCAN+rVV10, roughly, in the small cell", "above_the_lowest_eV": 0.55, "net_spin_μB": 1, "structure": "One F lies 1.19 Å beyond the sheet's outer plane of atoms, leaning from its nearest atom, with 1 S at 1.63 Å. Of the host's atoms, these have drawn apart: Pt–S from 2.39 to 3.28 Å."}, {"method": "r²SCAN+rVV10, roughly, in the small cell", "above_the_lowest_eV": 0.9, "net_spin_μB": 1, "structure": "One S lies 0.36 Å outwards and 0.89 Å sideways from a site of S, with 2 Pt at 2.34 Å. From it, that site's other neighbours are 1 Pt at 3.44 Å. One F lies 0.66 Å outwards and 1.21 Å sideways from a site of S, with 1 Pt at 2.04 Å."}, {"method": "r²SCAN+rVV10, roughly, in the small cell", "above_the_lowest_eV": 1.38, "net_spin_μB": 1, "structure": "One F lies 1.43 Å beyond the sheet's outer plane of atoms, in line with a site of Pt along the normal, with 1 Pt at 2.42 Å."}], "run_times": ["r²SCAN+rVV10 single point in our DFT code (36 atoms): 13 s on 4 vCPUs (AMD EPYC).", "r²SCAN+rVV10 rough relaxations of the search, up to eight in turn, in our DFT code, 15 runs (37 atoms): 62 to 1,241 s each on 4 vCPUs (AMD EPYC, Intel Xeon).", "relaxations with a learned potential, and not DFT (37 atoms): 10 s on one shared H100.", "relaxations with the learned potential PET-MAD, and not DFT (37 atoms): 100 s on 16 vCPUs (AMD EPYC).", "r²SCAN+rVV10 single point in our DFT code, 5 runs (75 to 76 atoms): 23 to 51 s each on 16 vCPUs (AMD EPYC, Intel Xeon).", "r²SCAN+rVV10 relaxation in our DFT code, 8 runs (76 atoms): 29 to 617 s each on 16 vCPUs (AMD EPYC, Intel Xeon).", "HSE06 single point in our DFT code (75 atoms): 15 s on one H200.", "HSE06 relaxation in our DFT code, 8 runs (76 atoms): 10 to 25 s each on one H200.", "HSE06 search for a lower electronic state in our DFT code, 3 runs (76 atoms): 21 to 37 s each on one H200.", "r²SCAN+rVV10 search for a lower electronic state in our DFT code, 3 runs (76 atoms): 84 to 231 s each on 16 vCPUs (AMD EPYC, Intel Xeon).", "screened hybrid single point in our DFT code (75 atoms): 20 s on one H200.", "screened hybrid single point with a search for a lower electronic state in our DFT code, 3 runs (76 atoms): 28 to 52 s each on one H200.", "rev-vdW-DF2 single point in our DFT code (75 atoms): 38 s on 16 vCPUs (AMD EPYC).", "rev-vdW-DF2 relaxation with a search for a lower electronic state in our DFT code, 3 runs (76 atoms): 47 to 196 s each on 16 vCPUs (AMD EPYC, Intel Xeon).", "r²SCAN+rVV10 spin–orbit single point in our DFT code (75 atoms): 12 s on one H200.", "r²SCAN+rVV10 spin–orbit single point with a search for a lower electronic state in our DFT code, 3 runs (76 atoms): 13 to 21 s each on one H200.", "r²SCAN+rVV10 single point in our DFT code (192 atoms): 13 s on one H200.", "r²SCAN+rVV10 relaxation in our DFT code, 3 runs (193 atoms): 13 to 26 s each on one H200.", "HSE06 search for a lower electronic state in our DFT code (76 atoms): 912 s on 16 vCPUs (AMD EPYC)."]}